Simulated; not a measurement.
{"formula": "LaAg3P2S8", "space_group": "C2/c", "property": "point defect", "of": {"defect": "Nd on La's site"}, "method": {"name": "r²SCAN supercell at one k-point, searched from several starting structures in PBEsol, corrected for its size, and set against HSE06's band edges, with the 4f electrons of Nd held in the core, as many as Nd³⁺ has", "program": "VASP 6.6.1, with our DFT code for the band edges and the permittivity, and pydefect 0.10.1 for the correction", "known_error": "This sort of defect wasn't checked systematically, but donors' levels deeper than 0.1 eV were 0.4 eV from measured ones on average, and anion vacancies' 0.6 eV; any level at which the 4f shell of Nd gains or loses an electron is missing, and so is any charge that needs one; formation energies were 0.5 eV off for Schottky and Frenkel pairs, nearly all in halides, and a like calculation of neutral oxygen vacancies was 0.8 eV off."}, "notes": ["Charges from +2 to −2 were calculated, in a supercell of 56 atoms whose images lie 9.5 Å apart. There, at one mean-value k-point, away from Γ, VASP relaxed 15 defect structures with PBEsol, and then, with r²SCAN, the best at each charge that the defect held. A relaxation stops, often at its first step in the second functional, once it is predicted to gain under 4 meV more in the first or 8 meV in the second, and that gain is counted. One that runs out of steps may have up to 50 meV left. The size correction (after Kumagai and Oba) uses a static permittivity of 7.1 to 12.4 by axis.", "An electron that might trap itself beside it wasn't sought. Only the nearest neighbours are listed, so longer bonds may be left out. HSE06 often makes so wide a gap too narrow, by a few tenths of an eV or, in the widest, by over 2 eV, so levels may lie further from one edge or both than is given, and one just inside the true gap may be missed. The edges' error also passes into the formation energies of charged states, and of those with a shallow or localised carrier.", "The remaining notes are on the crystal's structure and ground state.", "r²SCAN puts Cu's and Ag's filled d levels too high, so such a compound's gap is typically 0.6 to 1.1 eV too narrow, and can close."], "caution": "Some of these results are doubtful; see the notes after them.", "values": {"host_band_gap_eV": 3.04, "stable_charges": [0], "transition_levels": [], "formation_energy_with_fermi_level_at_valence_band_top_eV": {"0": -0.06}, "formation_energy_with_fermi_level_in_mid_gap_eV": -0.06, "growth_for_these_energies": {"favours_the_defect": "most", "chemical_potentials_from_elements_at_0_K_eV": {"Nd": -6.11, "La": -6.54}, "in_equilibrium_with": ["the phases into which the crystal would decompose, in its place", "solid LaPS₄ from the Materials Project", "solid NdPS₄ from the Materials Project"]}}, "structure": {"cell": {"a": 16.995, "b": 9.477, "c": 9.63, "beta": 123.26}, "sites": [["Ag", "4e", 0, 0.0688, 0.25], ["Ag", "8f", 0.1488, 0.1105, 0.7663], ["La", "4e", 0, 0.4631, 0.25], ["P", "8f", 0.1003, 0.2504, 0.0679], ["S", "8f", 0.0402, 0.3131, 0.5756], ["S", "8f", 0.1256, 0.0516, 0.0173], ["S", "8f", 0.1391, 0.2494, 0.3094], ["S", "8f", 0.172, 0.3988, 0.0269]], "relaxed_in": "r²SCAN", "starting_structure": "a guess, made by putting other elements into another crystal's structure, and relaxing or resizing it with learned potentials"}, "ground_state": {"method": "r²SCAN", "program": "our DFT code", "energy_above_hull_meV_per_atom": 12, "magnetic_order": "none"}, "notes_on_the_results": {"notes": ["Aligned by the mean electrostatic potential, HSE06's valence-band top lies 0.47 eV below r²SCAN's, and its conduction-band bottom 0.27 eV above r²SCAN's, whose gap is 2.30 eV with the supercell's settings. Unless it is said below, a deep level stays put while those edges move, so its depth changes by that edge's shift.", "The defect is neutral at every Fermi level, with no level in the gap.", "At a charge of 0, it has 8 S at 2.88 to 3.15 Å, where La had 8 S at 2.92 to 3.16 Å.", "These energies put the crystal 12 meV per atom above its competing phases of other formulas, which is within the functional's error, so it is taken as level with them, which narrows the chemical potentials' range or fixes them.", "The 4f electrons of Nd are held in the core, so any band edge, level or trapping that they would bring is left out. Much of the conduction-band bottom lies on La, whose 4f levels r²SCAN misplaces, so the defect's levels are less sure than usual.", "When neutral it costs about nothing, so it mixes freely with the host."]}, "run_times": {"this_property": ["Our DFT code, r²SCAN single point (28 atoms, 16 k-points): 10 s on 4 vCPUs (AMD EPYC).", "Our DFT code, HSE06 single point with band energies (28 atoms, 16 k-points, bands at 4 k-points): 3.6 min on 32 vCPUs (Intel Xeon).", "Our DFT code, r²SCAN single point with band energies (28 atoms, 3×3×3 k-mesh, bands at 4 k-points): 15 s on 16 vCPUs (Intel Xeon).", "Our DFT code, r²SCAN DFPT Γ-point phonons, permittivity and Born charges with their ground state (28 atoms, 3×3×3 k-mesh, further k-points of its own for the field's response): 4.0 min on 16 vCPUs (Intel Xeon).", "pydefect, finite-size charge corrections, 13 runs: 2 to 3 s each on 4 vCPUs, summing to 35 s.", "Its runs, timed or not, include those on the perfect crystal, and any on an element, but not those behind its hull of competing phases."]}}